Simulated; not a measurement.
{"material": "Hf0.5Zr0.5O2 with Ca on 6.25% of the cation sites and W on 6.25% of the cation sites, stress-free", "wanted": "its permittivity, stiffness and piezoelectric constants", "series": ["Hf0.5Zr0.5O2 with 2 X on cation sites and 2 W on cation sites, in a cell of 32 formula units, stress-free: the element X changes", "Hf0.5Zr0.5O2 with n Ca on cation sites and n W on cation sites, in a cell of 32 formula units, stress-free: the number n changes", "Fluorite oxides with 2 Ca on cation sites and 2 W on cation sites, in a cell of 32 formula units, stress-free: the host changes"], "method": "Plane-wave PAW DFT in our DFT code, at 0 K, in a neutral periodic cell of 32 formula units, Hf14Zr14Ca2W2O64, with a smooth cutoff centred at 570 eV (510 in HSE06). Structures were searched with the learned potential PET-MAD, and relaxed on the forces of r²SCAN+rVV10. The cations are in one fixed quasi-random arrangement. The search for the tetragonal phase leans against forms in which Hf and Zr lose their eighth bond, so such a form can lie lower. The cell's edges are relaxed and its angles held, but for the monoclinic one. Values in r²SCAN, PBEsol, LDA and HSE06 are each relaxed again in that functional, on its own lattice. Gaps are between the last filled and the first empty level on four k-points that include Γ, after a search for lower electronic states. Optical permittivities and Born charges are by perturbation theory, on k-points that our DFT code refines. The ions' harmonic response, the stiffness and the Berry phases are by finite differences on the k-point (¼, ¼, ¼), and in HSE06 on those four points.", "definitions": "Permittivities are relative and at fixed strain, stiffnesses are at fixed field, and piezoelectric constants are the proper ones. All are those of one domain, with no part from moving walls, hopping defects or a change of phase. Axes 1, 2 and 3 are x, y and z, which lie along or near each cell's a, b and c. In the polar phase a is the long axis, and c points along the polarisation as counted from the fluorite structure. The tetragonal phase has a cell like the fluorite's, and its fourfold axis is that of its largest shift, which is usually a. d33f is along c, with the plane across it clamped. A mean is a third of the trace. The effective polar frequency is that at which one vibration with all the Born charges' strength would give the ions' part of the permittivity. The shifts are means along axis 3, for a field or a strain along it, and linearity is tested only there. Coordinations are Hoppe's effective ones.", "known_errors": ["Mean errors of r²SCAN+rVV10 against measurements at room temperature, with marks that were set beforehand: monoclinic and polar fluorites' static permittivity, 17% on 4 values (mark 25%); bulk yttria-stabilised zirconia's static permittivity, 21% on 4 values (mark 20%) and 44% on 1 change with doping, which misses; doped tetragonal and cubic films' static permittivity, 41% on 6 values (mark 25%), which misses; yttria-stabilised zirconia's optical permittivity, 9% on 1 value (mark 10%).", "For HfO2 and its alloys alone, the sizes were off by these amounts: static permittivity −31 to +145% (8 values).", "For ZrO2 and its alloys alone, the sizes were off by these amounts: static permittivity −11 to +27% (6 values); optical permittivity +9% (1 value).", "Laboratories differ by up to about half on these permittivities. Stiffnesses, piezoelectric constants, strained films and uncompensated vacancies weren't checked against measurements.", "Against denser k-meshes, in one or two doped cells, the semilocal permittivities, stiffnesses and e33 moved by 0.2% at most, and the shears' e by under 2%, but the one k-point splits tetragonal HfO2's two equal principal values by up to 6%.", "In 16 polar cells VASP, along our DFT code's patterns of shifts, differed on average by 2.9% in the ions' part of ε33, 3.7% in e33 and 0.6% in C33.", "In 3 doped hafnias, the standard deviation between two or three quasi-random arrangements was 0 to 2% in the monoclinic phase's mean static permittivity, 1 to 5% in the polar one's, 18 to 39% in the tetragonal one's and 7 to 43% in e33.", "In 5 doped zirconias, the standard deviation between two or three quasi-random arrangements was 0 to 1% in the monoclinic phase's mean static permittivity, 1 to 10% in the polar one's, 2 to 7% in the tetragonal one's and 3 to 32% in e33."], "doubts": ["Some of these results are doubtful; see the notes after them."], "phases": {"polar orthorhombic (Pca2₁)": {"mean_static_permittivity": {"r²SCAN+rVV10": 24.4, "r²SCAN": 25.4, "PBEsol": 25.8, "LDA": 23.9, "HSE06": 24.6}, "static_permittivity_11_22_33": {"r²SCAN+rVV10": [21.1, 26.5, 25.5], "r²SCAN": [21.6, 27.9, 26.8], "PBEsol": [22.4, 28.5, 26.3], "LDA": [21.1, 26.4, 24.3], "HSE06": [20.7, 27.0, 26.1]}, "mean_optical_permittivity": {"r²SCAN+rVV10": 4.96, "r²SCAN": 4.93, "PBEsol": 5.41, "LDA": 5.43, "HSE06": 4.58}, "e33_C_per_m2": {"r²SCAN+rVV10": -1.61, "r²SCAN": -1.54, "PBEsol": -1.48, "LDA": -1.62, "HSE06": -1.5}, "e31_C_per_m2": {"r²SCAN+rVV10": -1.96, "r²SCAN": -2.43, "PBEsol": -1.85, "LDA": -1.4, "HSE06": -2.56}, "e32_C_per_m2": {"r²SCAN+rVV10": -1.68, "r²SCAN": -1.77, "PBEsol": -1.57, "LDA": -1.47, "HSE06": -1.73}, "e15_C_per_m2": {"r²SCAN+rVV10": -0.26, "r²SCAN": -0.36, "PBEsol": -0.26, "LDA": -0.16, "HSE06": -0.39}, "e24_C_per_m2": {"r²SCAN+rVV10": 0.7, "r²SCAN": 0.67, "PBEsol": 0.72, "LDA": 0.75, "HSE06": 0.57}, "d33_pm_per_V": {"r²SCAN+rVV10": -2.6, "r²SCAN": -2.0, "PBEsol": -2.4, "LDA": -3.2, "HSE06": -1.8}, "d31_pm_per_V": {"r²SCAN+rVV10": -4.0, "r²SCAN": -6.4, "PBEsol": -3.9, "LDA": -1.8, "HSE06": -7.4}, "d32_pm_per_V": {"r²SCAN+rVV10": -2.2, "r²SCAN": -2.1, "PBEsol": -2.1, "LDA": -2.0, "HSE06": -1.8}, "d15_pm_per_V": {"r²SCAN+rVV10": -3.1, "r²SCAN": -4.6, "PBEsol": -3.2, "LDA": -1.8, "HSE06": -5.2}, "d24_pm_per_V": {"r²SCAN+rVV10": 8.1, "r²SCAN": 8.0, "PBEsol": 9.0, "LDA": 8.8, "HSE06": 6.6}, "d33f_pm_per_V": {"r²SCAN+rVV10": -4.49, "r²SCAN": -4.28, "PBEsol": -4.28, "LDA": -4.52, "HSE06": -4.06}, "C11_C22_C33_GPa": {"r²SCAN+rVV10": [349, 376, 366], "r²SCAN": [313, 370, 367], "PBEsol": [338, 361, 353], "LDA": [383, 383, 366], "HSE06": [300, 377, 376]}, "C23_C13_C12_GPa": {"r²SCAN+rVV10": [123, 104, 134], "r²SCAN": [119, 91, 117], "PBEsol": [121, 105, 132], "LDA": [131, 125, 156], "HSE06": [120, 85, 111]}, "C44_C55_C66_GPa": {"r²SCAN+rVV10": [86, 85, 122], "r²SCAN": [84, 77, 115], "PBEsol": [80, 79, 115], "LDA": [85, 89, 126], "HSE06": [86, 74, 113]}, "Hill_bulk_and_shear_moduli_GPa": {"r²SCAN+rVV10": [201, 105], "r²SCAN": [188, 101], "PBEsol": [196, 99], "LDA": [217, 107], "HSE06": [185, 101]}, "gap_eV": {"r²SCAN+rVV10": 2.94, "r²SCAN": 2.97, "PBEsol": 2.57, "LDA": 2.54, "HSE06": 4.15}, "lattice_constants_A": {"r²SCAN+rVV10": [5.253, 5.047, 5.074], "r²SCAN": [5.271, 5.06, 5.089], "PBEsol": [5.244, 5.043, 5.068], "LDA": [5.197, 5.003, 5.024], "HSE06": [5.264, 5.055, 5.084]}, "what_explains_them_in_r²SCAN+rVV10": {"volume_per_cation_site_A3": 33.63, "density_g_per_cm3": 8.098, "by_element": {"Ca": {"coordination": 6.7, "bond_A": 2.295, "bader_charge_e": 1.58, "mean_born_charge_e": 2.57, "shift_against_O_pm_per_MV_per_cm": 0.83, "shift_against_O_pm_per_percent_of_strain": -1.7}, "Hf": {"coordination": 6.6, "bond_A": 2.128, "bader_charge_e": 2.73, "mean_born_charge_e": 5.28, "shift_against_O_pm_per_MV_per_cm": 0.85, "shift_against_O_pm_per_percent_of_strain": -1.12}, "Zr": {"coordination": 6.6, "bond_A": 2.142, "bader_charge_e": 2.69, "mean_born_charge_e": 5.36, "shift_against_O_pm_per_MV_per_cm": 0.86, "shift_against_O_pm_per_percent_of_strain": -1.12}, "W": {"coordination": 6.3, "bond_A": 1.97, "bader_charge_e": 3.14, "mean_born_charge_e": 6.67, "shift_against_O_pm_per_MV_per_cm": 0.73, "shift_against_O_pm_per_percent_of_strain": -1.14}, "O": {"coordination": 3.3, "bond_A": 2.121, "bader_charge_e": -1.33, "mean_born_charge_e": -2.61}}, "largest_shear_stress_that_the_held_shape_leaves_GPa": 0.6, "anions'_mean_polar_shift_A": 0.281, "effective_polar_frequency_per_cm": 298, "ions'_part_of_the_permittivity_33": {"linear": 20.6, "between fields of ±1 MV/cm": 20.6}, "with_the_ions_clamped": {"e33_C_per_m2": 0.63, "C33_GPa": 435}, "ions'_part_of_e33_C_per_m2": {"linear": -2.23, "between strains of ±0.5%": -2.23}}}, "tetragonal (P4₂/nmc)": {"mean_static_permittivity": {"r²SCAN+rVV10": 39.5, "r²SCAN": 44.9, "PBEsol": 41.5, "LDA": 36.1, "HSE06": 44.1}, "static_permittivity's_principal_values": {"r²SCAN+rVV10": [21.4, 42.4, 54.7], "r²SCAN": [21.3, 49.4, 63.9], "PBEsol": [23.4, 44.7, 56.4], "LDA": [25.3, 35.8, 47.3], "HSE06": [21.2, 50.0, 61.0]}, "mean_optical_permittivity": {"r²SCAN+rVV10": 4.91, "r²SCAN": 4.87, "PBEsol": 5.36, "LDA": 5.4, "HSE06": 4.54}, "Hill_bulk_and_shear_moduli_GPa": {"r²SCAN+rVV10": [180, 59]}, "gap_eV": {"r²SCAN+rVV10": 3.23, "r²SCAN": 3.3, "PBEsol": 2.85, "LDA": 2.7, "HSE06": 4.52}, "lattice_constants_A": {"r²SCAN+rVV10": [5.231, 5.088, 5.08], "r²SCAN": [5.268, 5.096, 5.094], "PBEsol": [5.219, 5.082, 5.075], "LDA": [5.118, 5.06, 5.035], "HSE06": [5.269, 5.086, 5.09]}, "share_of_Hf_and_Zr_with_eight_bonds_of_those_that_vacancies_allow": {"r²SCAN+rVV10": 0.61, "r²SCAN": 0.57, "PBEsol": 0.54, "LDA": 0.75, "HSE06": 0.61}, "what_explains_them_in_r²SCAN+rVV10": {"volume_per_cation_site_A3": 33.81, "density_g_per_cm3": 8.055, "by_element": {"Ca": {"coordination": 7.5, "bond_A": 2.354, "bader_charge_e": 1.6, "mean_born_charge_e": 2.53, "shift_against_O_pm_per_MV_per_cm": 2.12}, "Hf": {"coordination": 6.4, "bond_A": 2.128, "bader_charge_e": 2.74, "mean_born_charge_e": 5.32, "shift_against_O_pm_per_MV_per_cm": 2.22}, "Zr": {"coordination": 6.5, "bond_A": 2.145, "bader_charge_e": 2.7, "mean_born_charge_e": 5.42, "shift_against_O_pm_per_MV_per_cm": 2.07}, "W": {"coordination": 4.9, "bond_A": 1.869, "bader_charge_e": 3.13, "mean_born_charge_e": 6.69, "shift_against_O_pm_per_MV_per_cm": 0.62}, "O": {"coordination": 3.1, "bond_A": 2.11, "bader_charge_e": -1.34, "mean_born_charge_e": -2.64}}, "largest_shear_stress_that_the_held_shape_leaves_GPa": 0.5, "anions'_mean_tetragonal_shift_along_a_b_c_A": [0.29, 0.08, 0.02], "effective_polar_frequency_per_cm": 223, "ions'_part_of_the_permittivity_33": {"linear": 47.6, "between fields of ±1 MV/cm": 48.5}}}, "monoclinic (P2₁/c)": {"mean_static_permittivity": {"r²SCAN+rVV10": 19.7, "r²SCAN": 20.3, "PBEsol": 20.7, "LDA": 19.5, "HSE06": 19.7}, "static_permittivity's_principal_values": {"r²SCAN+rVV10": [16.0, 21.0, 22.2], "r²SCAN": [16.5, 21.5, 22.9], "PBEsol": [16.9, 21.8, 23.5], "LDA": [15.9, 20.5, 22.1], "HSE06": [16.2, 20.7, 22.3]}, "mean_optical_permittivity": {"r²SCAN+rVV10": 4.82, "r²SCAN": 4.78, "PBEsol": 5.23, "LDA": 5.26, "HSE06": 4.43}, "Hill_bulk_and_shear_moduli_GPa": {"r²SCAN+rVV10": [164, 91]}, "gap_eV": {"r²SCAN+rVV10": 2.86, "r²SCAN": 2.85, "PBEsol": 2.48, "LDA": 2.48, "HSE06": 3.99}, "lattice_constants_A": {"r²SCAN+rVV10": [5.27, 5.116, 5.213], "r²SCAN": [5.315, 5.142, 5.206], "PBEsol": [5.282, 5.121, 5.198], "LDA": [5.221, 5.074, 5.166], "HSE06": [5.32, 5.147, 5.187]}, "what_explains_them_in_r²SCAN+rVV10": {"angles_deg": [90.0, 90.0, 99.1], "volume_per_cation_site_A3": 34.7, "density_g_per_cm3": 7.849, "by_element": {"Ca": {"coordination": 6.7, "bond_A": 2.283, "bader_charge_e": 1.57, "mean_born_charge_e": 2.56, "shift_against_O_pm_per_MV_per_cm": 0.45}, "Hf": {"coordination": 6.6, "bond_A": 2.125, "bader_charge_e": 2.72, "mean_born_charge_e": 5.21, "shift_against_O_pm_per_MV_per_cm": 0.57}, "Zr": {"coordination": 6.6, "bond_A": 2.138, "bader_charge_e": 2.68, "mean_born_charge_e": 5.29, "shift_against_O_pm_per_MV_per_cm": 0.57}, "W": {"coordination": 6.3, "bond_A": 1.972, "bader_charge_e": 3.14, "mean_born_charge_e": 6.84, "shift_against_O_pm_per_MV_per_cm": 0.63}, "O": {"coordination": 3.3, "bond_A": 2.122, "bader_charge_e": -1.33, "mean_born_charge_e": -2.59}}, "largest_shear_stress_that_the_held_shape_leaves_GPa": 1.0, "effective_polar_frequency_per_cm": 336, "ions'_part_of_the_permittivity_33": {"linear": 16.0, "between fields of ±1 MV/cm": 16.0}}}}, "changes": {"from": "Hf0.5Zr0.5O2, stress-free", "the polar phase's mean static permittivity": {"r²SCAN+rVV10": 1.5, "r²SCAN": 1.8, "PBEsol": 1.6, "LDA": 1.2, "HSE06": 1.9, "methods_agree_on_the_sign": "yes"}, "the polar phase's e33, in C/m²": {"r²SCAN+rVV10": -0.09, "r²SCAN": -0.17, "PBEsol": -0.04, "LDA": -0.01, "HSE06": -0.15, "methods_agree_on_the_sign": "too close to tell"}, "the polar phase's d33 with its plane clamped, in pm/V": {"r²SCAN+rVV10": -0.61, "r²SCAN": -0.8, "PBEsol": -0.46, "LDA": -0.36, "HSE06": -0.74, "methods_agree_on_the_sign": "yes"}, "the tetragonal phase's mean static permittivity": {"r²SCAN+rVV10": -20.7, "r²SCAN": -32.4, "PBEsol": -21.9, "LDA": -10.1, "HSE06": -18.8, "methods_agree_on_the_sign": "yes"}, "the monoclinic phase's mean static permittivity": {"r²SCAN+rVV10": 1.2, "r²SCAN": 1.5, "PBEsol": 1.3, "LDA": 1.0, "HSE06": 1.6, "methods_agree_on_the_sign": "yes"}}, "r²SCAN+rVV10_structure_of_the_polar_phase": {"cell_A": [[10.505, 0.0, 0.0], [0.0, 10.095, 0.0], [0.0, 0.0, 10.148]], "fractional_positions": {"Ca": "0.9870 0.9914 0.9977; 0.4853 0.4975 0.5001", "Hf": "0.9817 0.9903 0.5005; 0.0144 0.7615 0.2514; 0.9856 0.4910 0.4990; 0.0173 0.2553 0.7447; 0.7305 0.7613 0.5035; 0.7360 0.2561 0.4970; 0.5111 0.7581 0.7454; 0.5156 0.7606 0.2494; 0.4838 0.4939 0.0003; 0.5128 0.2596 0.7505; 0.2614 0.9890 0.2448; 0.2325 0.7567 0.9979; 0.2323 0.7593 0.4980; 0.2307 0.2550 0.9996", "Zr": "0.0156 0.7587 0.7488; 0.9891 0.4919 0.9994; 0.0203 0.2566 0.2479; 0.7663 0.9900 0.7544; 0.7675 0.9898 0.2508; 0.7379 0.7615 0.0069; 0.7672 0.4949 0.2474; 0.7323 0.2545 0.0044; 0.4841 0.9906 0.9981; 0.4860 0.9930 0.5053; 0.2628 0.9882 0.7514; 0.2666 0.4893 0.7489; 0.2678 0.4954 0.2509; 0.2364 0.2583 0.5013", "W": "0.7674 0.4877 0.7501; 0.5145 0.2628 0.2540", "O": "0.8627 0.8419 0.8686; 0.8793 0.8556 0.6237; 0.8681 0.8561 0.3781; 0.8721 0.8445 0.1335; 0.9277 0.5762 0.8056; 0.8101 0.5837 0.5828; 0.9320 0.5918 0.3227; 0.8155 0.5850 0.0652; 0.8531 0.3606 0.8658; 0.8847 0.3570 0.6248; 0.8627 0.3599 0.3754; 0.8867 0.3569 0.1210; 0.9241 0.0964 0.8047; 0.8125 0.0896 0.5638; 0.9300 0.0940 0.3245; 0.8065 0.0938 0.0784; 0.6161 0.8794 0.8749; 0.6310 0.9058 0.6265; 0.6169 0.8952 0.3765; 0.6296 0.8983 0.1251; 0.6897 0.6362 0.8113; 0.5713 0.6773 0.5756; 0.6817 0.6574 0.3258; 0.5706 0.6584 0.0712; 0.6194 0.4006 0.8710; 0.6519 0.3912 0.6350; 0.6111 0.3805 0.3641; 0.6293 0.3901 0.1274; 0.6715 0.1523 0.8338; 0.5651 0.1678 0.5693; 0.6744 0.1634 0.3144; 0.5566 0.1660 0.0854; 0.3665 0.8539 0.8752; 0.3822 0.8567 0.6257; 0.3664 0.8653 0.3734; 0.3858 0.8540 0.1230; 0.4359 0.5914 0.8224; 0.3071 0.5997 0.5814; 0.4276 0.5970 0.3044; 0.3160 0.5849 0.0632; 0.3700 0.3553 0.8806; 0.3757 0.3455 0.6310; 0.3731 0.3428 0.3640; 0.3938 0.3499 0.1304; 0.4320 0.0895 0.8171; 0.3163 0.0861 0.5640; 0.4412 0.1060 0.3098; 0.3152 0.0854 0.0657; 0.1246 0.8841 0.8679; 0.1302 0.8931 0.6221; 0.1136 0.8980 0.3740; 0.1407 0.8823 0.1306; 0.1723 0.6468 0.8283; 0.0598 0.6627 0.5650; 0.1810 0.6609 0.3224; 0.0623 0.6597 0.0714; 0.1116 0.3853 0.8747; 0.1305 0.3966 0.6236; 0.1189 0.3952 0.3758; 0.1396 0.4003 0.1227; 0.1815 0.1573 0.8210; 0.0676 0.1597 0.5689; 0.1871 0.1570 0.3207; 0.0740 0.1692 0.0791"}}, "notes_on_the_results": {"doubts": ["In every method the tetragonal cell has distorted with the cell's own period, and only 54 to 75% of the Hf and Zr that could have eight bonds keep them. That can halve its permittivity."]}, "run_times": ["one phase's search with PET-MAD, and its r²SCAN+rVV10 relaxations in our DFT code, 6 runs (96 atoms): 148 to 816 s each on 8 vCPUs (AMD EPYC, Intel Xeon).", "r²SCAN+rVV10 relaxations and responses to fields and strains, for 3 phases, in our DFT code (96 atoms): 9,373 s on 16 vCPUs (Intel Xeon).", "the phases relaxed again in r²SCAN, in our DFT code, with steps from PET-MAD (96 atoms): 208 s on 8 vCPUs (AMD EPYC).", "r²SCAN relaxations and responses to fields and strains, for 3 phases, in our DFT code (96 atoms): 3,872 s on 16 vCPUs (AMD EPYC 9755).", "the phases relaxed again in PBEsol, in our DFT code, with steps from PET-MAD (96 atoms): 438 s on 8 vCPUs (Intel Xeon).", "PBEsol relaxations and responses to fields and strains, for 3 phases, in our DFT code (96 atoms): 1,840 s on 16 vCPUs (Intel Xeon).", "the phases relaxed again in LDA, in our DFT code, with steps from PET-MAD (96 atoms): 188 s on 8 vCPUs (Intel Xeon).", "LDA relaxations and responses to fields and strains, for 3 phases, in our DFT code (96 atoms): 1,067 s on 16 vCPUs (AMD EPYC).", "HSE06 relaxations and responses to fields and strains, for 3 phases, in our DFT code (96 atoms): 21,675 s on 16 vCPUs (AMD EPYC)."]}